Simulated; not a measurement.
{"formula": "CaP2O6", "space_group": "C2/c", "property": "orbital make-up of the electronic states", "method": {"name": "r²SCAN, with Löwdin's projections of the states", "program": "our DFT code", "known_error": "In our tests on 61 crystals, our DFT code and VASP agreed within 0.05 eV on a centre and 1 point on a share nine times in ten, but another choice of orbitals often changes a share by 10 to 60% of itself, and typically moves a centre by 0.1 eV, or by 0.3 for an early metal's d and 0.7 for a metal's p."}, "notes": ["Our DFT code projects the states on free atoms' orbitals, made orthogonal by Löwdin's method, and our own script averages over energy, so counts and shares are approximate.", "A shell's centre is the mean energy of the middle 80% of its filled states, over all its element's atoms, and its marks are the means around their 10% and 90% points. Its count includes its share of the bonds, so a formally empty shell has one too.", "What a shell has below the lowest energy that is counted, as in the 2s bands of N, O and F, is left out, so its count can be short.", "Energies are from the valence-band top, and states are counted down to −12 eV. A shell may have gaps between its marks, so its centre is a mean and needn't be a level. Weight in a distant band can pull a mark far out, and the centre too.", "The shares of the highest filled and the lowest empty state are means over any states that are degenerate with them. Those within 0.3 eV can differ, since a flatter band nearby can outweigh that state.", "The empty d shell of Ca is projected on for the shares, and not for the counts.", "The d shell of Ca is wide enough to take in part of the neighbours' states, so its weight in the filled states can be too high.", "The remaining notes are on the crystal's structure and ground state.", "The gap in r²SCAN is typically 20 to 30% too narrow, by our tests."], "caution": "Some of these results are doubtful; see the notes after them.", "values": {"filled_shells": {"P 3p": {"electrons_per_atom": 1.1, "centre_eV": -5.49, "lower_mark_eV": -9.9, "upper_mark_eV": -1.8}, "O 2p": {"electrons_per_atom": 5.1, "centre_eV": -2.64, "lower_mark_eV": -6.8, "upper_mark_eV": -0.5}}, "shares_within_0.3_eV_of_the_valence_band_top_percent": {"O 2p": 97, "Ca 3d": 1, "P 3p": 1, "the rest": 2}, "shares_within_0.3_eV_of_the_conduction_band_bottom_percent": {"O 2p": 4, "P 3p": 3, "Ca 3d": 1, "the rest": 92}, "shares_of_the_highest_filled_state_percent": {"O 2p": 97, "Ca 3d": 1, "P 3p": 1, "the rest": 1}, "shares_of_the_lowest_empty_state_percent": {"O 2p": 3, "P 3p": 2, "Ca 3d": 1, "the rest": 94}}, "structure": {"cell": {"a": 10.426, "b": 9.723, "c": 4.954, "beta": 104.77}, "sites": [["Ca", "4e", 0, 0.1305, 0.25], ["P", "8f", 0.2189, 0.4163, 0.224], ["O", "8f", 0.1328, 0.0698, 0.6929], ["O", "8f", 0.1581, 0.278, 0.2042], ["O", "8f", 0.1589, 0.4935, 0.935]], "relaxed_in": "r²SCAN", "starting_structure": "a calculated one from the Alexandria database"}, "ground_state": {"method": "r²SCAN", "program": "our DFT code", "energy_above_hull_meV_per_atom": 15, "magnetic_order": "none"}, "notes_on_the_results": {"notes": ["The rest of the states lies in shells that aren't named, such as most elements' outer s, or in no orbital, as between the atoms. At the conduction-band bottom it is so large that the named shells are a poor description. Most metals' empty p shells aren't projected on, so their neighbours' counts and shares take in part of that weight.", "The remaining notes are on the crystal's structure and ground state.", "The crystal lies 15 meV per atom above another structure of this formula, a measured one (COD 4000621) in space group Cc."]}, "run_times": {"this_property": ["Our DFT code, r²SCAN single point with density of states, 2 runs (18 atoms, 96 k-points, 768-point k-mesh for the density of states): 22 to 27 s each on 16 vCPUs (AMD EPYC).", "Of these, the runs added for the analysis of the shells (methods run: r²SCAN) used 5.9 vCPU-minutes.", "Of these, the runs added for the analysis of the band edges (methods run: r²SCAN) used 7.2 vCPU-minutes.", "A calculation may also rest on runs that weren't added for it."]}}